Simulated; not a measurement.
{"formula": "YTi2Pt2", "space_group": "I4/mmm", "property": "orbital make-up of the electronic states", "method": {"name": "r²SCAN, with Löwdin's projections of the states", "program": "our DFT code", "known_error": "In our tests on 61 crystals, our DFT code and VASP agreed within 0.05 eV on a centre and 1 point on a share nine times in ten, but another choice of orbitals often changes a share by 10 to 60% of itself, and typically moves a centre by 0.1 eV, or by 0.3 for an early metal's d and 0.7 for a metal's p."}, "notes": ["Our DFT code projects the states on free atoms' orbitals, made orthogonal by Löwdin's method, and our own script averages over energy, so counts and shares are approximate.", "A shell's centre is the mean energy of the middle 80% of its filled states, over all its element's atoms, and its marks are the means around their 10% and 90% points. Its count includes its share of the bonds, so a formally empty shell has one too.", "Energies are from the Fermi level, and states are counted down to −12 eV, or −17 for Y 4d and Ti 3d. A shell may have gaps between its marks, so its centre is a mean and needn't be a level. Weight in a distant band can pull a mark far out, and the centre too.", "Densities of states are of both spins, and are converged to about 5%, except beside narrow peaks and in dips. Those at the Fermi level are averaged over about 0.1 eV, so beside a steep edge they take in its tail.", "The rest of the states lies in shells that aren't named, such as most elements' outer s, or in no orbital, as between the atoms. Most metals' empty p shells aren't projected on, so their neighbours' counts and shares take in part of that weight.", "The d shell of Y is wide enough to take in part of the neighbours' states, so its weight in the filled states and at the Fermi level can be too high.", "These states are calculated without spin–orbit coupling, which would split Pt 5d."], "values": {"filled_shells": {"Y 4d": {"electrons_per_atom": 2.0, "centre_eV": -2.14, "lower_mark_eV": -5.2, "upper_mark_eV": -0.2}, "Ti 3d": {"electrons_per_atom": 2.9, "centre_eV": -2.29, "lower_mark_eV": -4.9, "upper_mark_eV": -0.4}, "Pt 5d": {"electrons_per_atom": 8.8, "centre_eV": -4.45, "lower_mark_eV": -5.3, "upper_mark_eV": -3.3}}, "states_at_the_fermi_level_per_eV_per_atom": 0.76, "mean_states_per_eV_per_atom_in_ranges_from_the_fermi_level": {"−1.5 to 0 eV": 0.67, "−0.3 to 0 eV": 0.76, "0 to 0.3 eV": 0.68, "0 to 1.5 eV": 1.26}, "shares_at_the_fermi_level_percent": {"Ti 3d": 40, "Y 4d": 29, "Pt 5d": 7, "the rest": 25}, "states_at_the_fermi_level_per_eV_per_atom_of_its_element": {"Y 4d": 1.1, "Ti 3d": 0.75, "Pt 5d": 0.13}}, "structure": {"cell": {"a": 4.328, "c": 10.568}, "sites": [["Y", "2a", 0, 0, 0], ["Ti", "4d", 0, 0.5, 0.25], ["Pt", "4e", 0, 0, 0.3761]], "relaxed_in": "r²SCAN", "starting_structure": "a calculated one from the Alexandria database"}, "ground_state": {"method": "r²SCAN", "program": "our DFT code", "energy_above_hull_meV_per_atom": 53, "magnetic_order": "none"}, "notes_on_the_results": {"notes": ["Within 1.5 eV of the Fermi level the density of states, per eV and atom and averaged over about 0.1 eV, is highest (2.65) at +1.05 eV. It stays above half of that from +0.68 to +1.23 eV. Within 1.5 eV of the Fermi level it is lowest (0.35) at −1.45 eV."]}, "run_times": {"this_property": ["Our DFT code, r²SCAN single point with density of states (5 atoms, 9×9×9 k-mesh, 16×16×16 k-mesh for the density of states): 33 s on 4 vCPUs (AMD EPYC)."]}}